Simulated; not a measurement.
{"formula": "Sc2MgGe2", "space_group": "P4/mbm", "property": "phonon-limited electrical resistivity", "method": {"name": "Harmonic phonons and their coupling to the electrons by linear response in r²SCAN, without spin–orbit coupling, and then the Boltzmann equation, whose result our own script scales to the converged plasma energy", "program": "dft", "known_error": "In our tests it gave 0.35 to 1.6 times the measured resistivities of 37 compounds, and typically 0.85 times."}, "notes": ["The mesh of phonons stands for a supercell 13 Å wide. The electrons' smearing of 0.4 eV, with which the phonons were calculated, can hide a weak charge-density wave. For the sums over the Fermi surface, the phonons and their coupling were interpolated onto a much denser mesh.", "The resistivity that is given without an axis is the inverse of the conductivity's mean over directions, the mean free path is a mean too, and the plasma energy a root mean square.", "In our tests on 20 superconductors, λ in r²SCAN was typically 1.5 times the value inferred from experiment."], "caution": "Some of these results are doubtful; see the notes after them.", "structure": {"cell": {"a": 6.968, "c": 3.973}, "sites": [["Sc", "4g", 0.1765, 0.6765, 0], ["Mg", "2b", 0, 0, 0.5], ["Ge", "4h", 0.3745, 0.8745, 0.5]], "relaxed_in": "r²SCAN", "starting_structure": "a calculated one, made by putting other elements into a structure from the Materials Project or the Crystallography Open Database and relaxing it with the learned potential PET-OMat"}, "values": {"resistivity_300K_microohm_cm": 30, "resistivity_by_axis_300K_microohm_cm": {"a": 37, "c": 22}, "resistivity_rise_300K_percent_per_K": 0.38, "resistivity_77K_microohm_cm": 3.6, "resistivity_of_8nm_wire_along_best_of_three_axes_300K_microohm_cm": 37, "current_weighted_mean_free_path_300K_nm": 10, "drude_lifetime_300K_fs": 21, "electronic_thermal_conductivity_by_wiedemann_franz_300K_W_per_m_K": 24, "plasma_energy_eV": 2.8, "plasma_energy_by_axis_eV": {"a": 2.5, "c": 3.3}, "root_mean_square_fermi_speed_1e6_m_per_s": 0.45, "states_of_both_spins_at_fermi_level_per_eV_per_atom": 0.27, "electron_phonon_coupling_lambda": 0.19, "transport_electron_phonon_coupling": 0.21, "phonon_energy_below_which_half_of_the_transport_coupling_lies_meV": 23, "phonon_energy_below_which_half_of_the_resistivity_at_77K_lies_meV": 19}, "ground_state": {"method": "r²SCAN", "program": "dft", "energy_above_hull_meV_per_atom": 0, "magnetic_order": "none"}, "notes_on_the_results": {"notes": ["In μΩ cm, the resistivity is 1207 times the transport coupling, λ_tr, over the square of the plasma energy in eV, times 0.93 for how fully 300 K excites the phonons, and times 0.99 for the rest: the current favours the states that scatter least, and the bands change within kT of the Fermi level. The rise with temperature and the value at 77 K are by Ziman's formula, which at 77 K lay 10 to 80% above the full Boltzmann equation in our tests.", "The wire is a square one along c, the best of three directions at right angles, whose walls scatter every electron diffusely. Wires in other directions may differ: in our two tests on cubic metals, they gave up to 7% more in NiAl, and about twice as much in ReO₃.", "The mean free path isn't scaled to the converged plasma energy, and its convergence with the mesh for the Fermi surface wasn't checked. With an eighth of the points on the mesh for the Fermi surface, the resistivity comes out 1% lower, and the wire's differs by 1%. The full mesh's density of states is within 3% of the converged one. The phonons' own mesh wasn't refined. At q = (0.5, 0, 0) and q = (0.5, 0, 0.5) in the reciprocal axes of the cell that is given, where a distortion would double the primitive cell, the phonons are merely interpolated, so an instability there could be missed."]}, "run_times": {"this_property": ["r²SCAN single point, 2 runs (10 atoms): 18 s (48 k-points) and 18 s (448 k-points) on 4 vCPUs.", "r²SCAN relaxation (10 atoms, 192 k-points, 2 steps): 8 s on 4 vCPUs (AMD EPYC 9R45).", "r²SCAN DFPT electron–phonon coupling with its ground state, Boltzmann resistivity and Eliashberg equations (10 atoms, 216 k-points, 8-point q-mesh, 4,096-point fine k- and q-mesh): 22 min on 60 vCPUs (Intel Xeon).", "Together these used 22 vCPU-hours."]}}